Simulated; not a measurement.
{"formula": "Sr3Ga3TaSi2O14", "space_group": "P321", "property": "the electronic and static permittivities, Born charges and optical vibrations at Γ", "method": {"name": "the dielectric response, starting from the crystal as relaxed in HSEsol", "program": "our DFT code", "run_in": "HSEsol", "by_quantity": ["birefringence: HSEsol, of the electrons alone, at long wavelengths; in size", "refractive index: HSEsol, of the electrons alone, at long wavelengths"], "in_general": "Perturbation theory gives the electronic permittivity and, except in most magnets, the Born charges. Where it can't take the ground state's functional, another stands in. Harmonic vibrations give the ions' part. Against measurements, r²SCAN's electronic permittivity was typically 5% off (HSE06's 2%), at worst 31% high or 66% low, and the top frequency 3%. Across 120 crystals, r²SCAN's static permittivity was typically 4% off below 20, and 21% above. Our DFT code gives the electrons' response and force constants. A repeat uses VASP. Our own scripts take slopes where runs give only forces or Berry phases, impose symmetry and sum rules, find the modes, and apply Gonze and Lee's formulas.", "caveats": ["Our DFT code calculated the response to a field and the vibrations at Γ by perturbation theory in HSEsol, for the relaxed crystal. The force constants come from a coarser k-mesh than usual, and are corrected by the change that r²SCAN shows between the two. The field's k-mesh was a little too coarse. So the response is corrected by two thirds of the change that r²SCAN shows from that mesh to a converged one, since HSE06's electronic permittivity changed by about that share in our tests.", "Those differ slightly, which adds to the error of any difference between the runs, and can by itself fail a check."]}, "structure": {"cell": {"a": 8.241, "c": 5.038}, "sites": [["Sr", "3e", 0.4277, 0, 0], ["Ga", "3f", 0.7461, 0, 0.5], ["Ta", "1a", 0, 0, 0], ["Si", "2d", "1/3", "2/3", 0.5368], ["O", "2d", "1/3", "2/3", 0.2212], ["O", "6g", 0.0932, 0.2214, 0.2319], ["O", "6g", 0.1659, 0.6918, 0.6705]], "relaxed_in": "HSEsol", "starting_structure": "a measured one from the Crystallography Open Database"}, "values": {"electronic_permittivity": 3.14, "static_permittivity": 13.6, "refractive_index": 1.771, "birefringence": 0.051, "lowest_optical_vibration_at_Γ_in_cm⁻¹": 62, "highest_vibration_at_Γ_without_the_longitudinal_shift_in_cm⁻¹": 1017, "highest_vibration_at_Γ_with_the_longitudinal_shift_in_cm⁻¹": 1054}, "notes_on_the_results": {"notes": ["Our DFT code calculated the response to a field and the vibrations at Γ by perturbation theory in HSEsol, for the relaxed crystal. The force constants come from a coarser k-mesh than usual, and are corrected by the change that r²SCAN shows between the two. The field's k-mesh was a little too coarse. So the response is corrected by two thirds of the change that r²SCAN shows from that mesh to a converged one, since HSE06's electronic permittivity changed by about that share in our tests. Uncorrected, its mean is 3.12.", "Electronic permittivity ε∞, with the ions held: 3.08 in the plane of a and b and 3.26 along c, with a mean of 3.14. Well below the gap and above the vibrations, the mean gives a refractive index of 1.771, and the birefringence is 0.051, with the higher index for a field along c.", "Born charges in e, as means over directions, with their range over an element's sites: Sr +2.52, Ga +2.97, Ta +5.92, Si +3.12, O −2.20 to −1.83.", "Static permittivity, with the ions free and the cell held: 11.4 in the plane of a and b and 17.8 along c, with a mean of 13.6. Of the 10.4 that the ions add to the mean, 2.22 comes from the vibration at 62 cm⁻¹ (kinetic energy 70% O and 21% Sr) and 2.10 from that at 185 cm⁻¹ (58% O, 21% Ga and 15% Sr). The polar vibrations' mean frequency, weighted by what each adds and taken over inverse squares, is 108 cm⁻¹.", "Optical vibrations at Γ, without the longitudinal shift, run from 62 to 1017 cm⁻¹, and number 66. The lowest one's kinetic energy is 70% O and 21% Sr, and the highest one's 57% O and 43% Si. With the field that a long polar wave brings, the highest frequency in any direction is 1054 cm⁻¹."]}, "run_times": {"this_calculation": ["Our DFT code, HSEsol DFPT Γ-point phonons with their ground state (23 atoms, 16 k-points): 35 min on 16 vCPUs (AMD EPYC).", "Our DFT code, r²SCAN DFPT Γ-point phonons with their ground state, 2 runs (23 atoms): 20 s (16 k-points) and 71 s (36 k-points) on 16 vCPUs.", "Our DFT code, HSEsol single point (23 atoms, 9 k-points): 17 s on 16 vCPUs (AMD EPYC).", "Our DFT code, HSEsol DFPT permittivity and Born charges with their ground state (23 atoms, 9 k-points): 2.9 min on 16 vCPUs (AMD EPYC).", "Our DFT code, r²SCAN DFPT permittivity and Born charges with their ground state (23 atoms, 9 k-points): 55 s on 4 vCPUs (AMD EPYC).", "Our DFT code, r²SCAN DFPT permittivity and Born charges with their ground state (23 atoms, 36 k-points, 36-point k-mesh for the density and further k-points of its own for the field's response): 17 s on 16 vCPUs (AMD EPYC).", "Together these used 11 vCPU-hours."]}}